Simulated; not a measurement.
{"formula": "BaYZn2Ge2", "space_group": "P-3m1", "property": "orbital make-up of the electronic states", "method": {"name": "r²SCAN, with Löwdin's projections of the states", "program": "our DFT code", "known_error": "In our tests on 61 crystals, our DFT code and VASP agreed within 0.05 eV on a centre and 1 point on a share nine times in ten, but another choice of orbitals often changes a share by 10 to 60% of itself, and typically moves a centre by 0.1 eV, or by 0.3 for an early metal's d and 0.7 for a metal's p."}, "notes": ["Our DFT code projects the states on free atoms' orbitals, made orthogonal by Löwdin's method, and our own script averages over energy, so counts and shares are approximate.", "A shell's centre is the mean energy of the middle 80% of its filled states, over all its element's atoms, and its marks are the means around their 10% and 90% points. Its count includes its share of the bonds, so a formally empty shell has one too.", "In our tests against measurement (in arXiv:1505.05245 and arXiv:2007.11150), r²SCAN put the d states of Zn and Cd 1.6 to 3.2 eV too high.", "Energies are from the Fermi level, and states are counted down to −17 eV. A shell may have gaps between its marks, so its centre is a mean and needn't be a level. Weight in a distant band can pull a mark far out, and the centre too.", "Densities of states are of both spins, and are converged to about 5%, except beside narrow peaks and in dips. Those at the Fermi level are averaged over about 0.1 eV, so beside a steep edge they take in its tail.", "The rest of the states lies in shells that aren't named, such as most elements' outer s, or in no orbital, as between the atoms. Most metals' empty p shells aren't projected on, so their neighbours' counts and shares take in part of that weight.", "The empty d shell of Ba is projected on for the shares, and not for the counts.", "The d shells of Ba and Y are wide enough to take in part of the neighbours' states, so their weight in the filled states and at the Fermi level can be too high.", "These states are calculated without spin–orbit coupling, which would split Ba 5p."], "structure": {"cell": {"a": 4.252, "c": 9.051}, "sites": [["Ba", "1a", 0, 0, 0], ["Y", "1b", 0, 0, 0.5], ["Zn", "2d", "1/3", "2/3", 0.2876], ["Ge", "2d", "1/3", "2/3", 0.7189]], "relaxed_in": "r²SCAN", "starting_structure": "a calculated one from the Alexandria database"}, "values": {"filled_shells": {"Ba 5p": {"electrons_per_atom": 6.0, "centre_eV": -13.96, "lower_mark_eV": -14.2, "upper_mark_eV": -13.5}, "Y 4d": {"electrons_per_atom": 2.2, "centre_eV": -2.55, "lower_mark_eV": -7.8, "upper_mark_eV": -0.2}, "Zn 3d": {"electrons_per_atom": 9.9, "centre_eV": -7.74, "lower_mark_eV": -8.0, "upper_mark_eV": -7.4}, "Ge 4s": {"electrons_per_atom": 1.6, "centre_eV": -8.81, "lower_mark_eV": -10.0, "upper_mark_eV": -4.6}, "Ge 4p": {"electrons_per_atom": 3.9, "centre_eV": -2.51, "lower_mark_eV": -5.7, "upper_mark_eV": -1.1}}, "states_at_the_fermi_level_per_eV_per_atom": 0.61, "mean_states_per_eV_per_atom_in_ranges_from_the_fermi_level": {"−1.5 to 0 eV": 0.43, "−0.3 to 0 eV": 0.47, "0 to 0.3 eV": 0.55, "0 to 1.5 eV": 0.36}, "shares_at_the_fermi_level_percent": {"Ba 5d": 37, "Y 4d": 34, "Ge 4p": 10, "Zn 3d": 1, "the rest": 18}, "states_at_the_fermi_level_per_eV_per_atom_of_its_element": {"Ba 5d": 1.35, "Y 4d": 1.25, "Zn 3d": 0.011, "Ge 4s": 0.008, "Ge 4p": 0.19}}, "ground_state": {"method": "r²SCAN", "program": "our DFT code", "energy_above_hull_meV_per_atom": 27, "magnetic_order": "none"}, "notes_on_the_results": {"notes": ["Within 1.5 eV of the Fermi level the density of states, per eV and atom and averaged over about 0.1 eV, is highest (1.07) at −1.25 eV. It stays above half of that from −1.53 to −1.07 eV, which reaches beyond those 1.5 eV. Within 1.5 eV of the Fermi level it is lowest (0.078) at −0.75 eV."]}, "run_times": {"this_property": ["Our DFT code, r²SCAN single point with density of states, 2 runs (6 atoms, 400 k-points, 2,592-point k-mesh for the density of states): 15 to 20 s each on 16 vCPUs (Intel Xeon).", "Of these, the runs added for the analysis of the shells (methods run: r²SCAN) used 5.3 vCPU-minutes.", "Of these, the runs added for the analysis of the Fermi level (methods run: r²SCAN) used 4.0 vCPU-minutes.", "A calculation may also rest on runs that weren't added for it."]}}